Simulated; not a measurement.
{"formula": "RuRhP", "space_group": "Pnma", "property": "electric field gradients and quadrupole couplings", "method": {"name": "r²SCAN", "program": "dft", "known_error": "In our tests on 74 crystals, 83 quadrupole couplings of various elements lay typically 10% from the measured ones, and within 25% four times in five, though small ones can be far off."}, "notes": ["The gradients are for atoms at rest. Vzz is the tensor's principal value of largest size. A coupling is the size of eQVzz/h, for the isotope's tabulated quadrupole moment Q (Stone, IAEA, INDC(NDS)-0833, 2021)."], "caution": "Some of these results are doubtful; see the notes after them.", "values": {"sites": {"Ru": {"Vzz_1e21_V_per_m2": -2.28, "asymmetry": 0.76, "Vzz_axis": "at 61° to its shortest bond (to P)", "isotope": "101Ru", "quadrupole_coupling_size_MHz": 25.4, "highest_NQR_line_MHz": 6.98}, "Rh": {"Vzz_1e21_V_per_m2": 3.38, "asymmetry": 0.63}, "P": {"Vzz_1e21_V_per_m2": -3.27, "asymmetry": 0.56}}}, "structure": {"cell": {"a": 6.103, "b": 3.855, "c": 6.769}, "sites": [["Ru", "4c", 0.1443, 0.25, 0.0698], ["Rh", "4c", 0.0429, 0.25, 0.6581], ["P", "4c", 0.2696, 0.25, 0.384]], "relaxed_in": "r²SCAN", "starting_structure": "a calculated one from the Alexandria database"}, "ground_state": {"method": "r²SCAN", "program": "dft", "energy_above_hull_meV_per_atom": 88, "magnetic_order": "none"}, "notes_on_the_results": {"notes": ["By Löwdin's projections, Ru's d orbitals hold 7.45 electrons, and dxy + dx²−y² − (dxz + dyz)/2 − dz² is −0.03, with z along the axis of Vzz. These counts move charge from anions to cations, so they compare only between sites with like neighbours, and to about 0.03 electron. A positive imbalance makes Vzz more positive, but uneven p orbitals, which aren't counted, often outweigh it.", "At Rh and P, a coarser mesh of k-points may change the gradient by up to a quarter, or by 0.04 × 10²¹ V/m² where it is small."]}, "run_times": {"this_property": ["r²SCAN single point with electric field gradients (12 atoms, 1,176 k-points): 19 s on 16 vCPUs (Intel Xeon).", "r²SCAN single point with electric field gradients (12 atoms, 540 k-points): 34 s on 4 vCPUs (Intel Xeon).", "r²SCAN single point (12 atoms, 540 k-points): 55 s on 4 vCPUs (Intel Xeon).", "Together these used 11 vCPU-minutes."]}}